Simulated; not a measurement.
{"formula": "Mg4TeSe3", "space_group": "R3m", "property": "doping limits", "method": {"name": "r²SCAN+rVV10 supercells of the charged native defects, at one k-point, corrected for their size, and set against HSE06's band edges", "program": "VASP 6.6.1, with our DFT code for the band edges and the permittivity, and pydefect 0.10.1 for the correction", "known_error": "Where two crystals' limits differed by 0.75 eV or more, the one with the lower value had reached the higher measured carrier density in 26 of 26 p-type pairs, mostly against three oxides, and 36 of 47 n-type ones, and in wide gaps the limits can be too hopeful by 0.7 eV or more."}, "notes": ["A limit is the Fermi level at which the first of these native defects costs nothing, and says nothing of whether a dopant dissolves or is shallow.", "The remaining notes are on the crystal's structure and ground state.", "The gap in r²SCAN+rVV10 is typically 20 to 30% too narrow, by our tests.", "With spin–orbit coupling a gap in r²SCAN+rVV10 is usually too narrow, so it needn't be nearer the real one than the gap without."], "values": {"host_band_gap_eV": 2.46, "p_type_limit_above_valence_band_eV": -0.1, "n_type_limit_below_conduction_band_eV": -0.61, "growth_for_these_limits": "the best for each doping"}, "structure": {"cell": {"a": 4.278, "c": 42.023}, "sites": [["Mg", "3a", 0, 0, 0], ["Mg", "3a", 0, 0, 0.2403], ["Mg", "3a", 0, 0, 0.4936], ["Mg", "3a", 0, 0, 0.7467], ["Te", "3a", 0, 0, 0.3065], ["Se", "3a", 0, 0, 0.0611], ["Se", "3a", 0, 0, 0.5547], ["Se", "3a", 0, 0, 0.8078]], "relaxed_in": "r²SCAN+rVV10", "starting_structure": "a calculated one, made by putting other elements into a structure from the Materials Project or the Crystallography Open Database and relaxing it with the learned potential PET-OMat"}, "ground_state": {"method": "r²SCAN+rVV10", "program": "our DFT code", "energy_above_hull_meV_per_atom": 37, "magnetic_order": "none"}, "notes_on_the_results": {"notes": ["The limits are from vacancies of Mg, Te and Se; interstitial Mg, Te and Se; the antisites Se on Mg, Te on Mg, Mg on Se and Mg on Te. Of the sites of Mg, only three were calculated. Net charges are in brackets, with any spin. With its electrons paired, each is taken at its usual charges, or, if it has none, at growing charges of both signs, up to one that is too great for it, and beyond 4 only as far as its ions' full charges lead. Unpaired electrons are tried where one of those states has a level for them. A listed state needn't be the defect's stable one anywhere in the gap, and at a high charge may include carriers that the host traps beside it. The supercell has 56 atoms, and its images lie 11.3 Å apart. There, at one mean-value k-point, away from Γ, VASP relaxed 102 defect structures with PBEsol, and then, with r²SCAN+rVV10, each defect's best at each charge that it held. A relaxation stops, often at its first step in the second functional, once it is predicted to gain under 4 meV more in the first or 8 meV in the second, and that gain is counted. One that runs out of steps may have up to 50 meV left. The size correction (after Kumagai and Oba) uses a static permittivity of 6.9.", "Aligned by the mean electrostatic potential, HSE06's valence-band top lies 0.28 eV below r²SCAN+rVV10's, and its conduction-band bottom 0.03 eV above r²SCAN+rVV10's, whose gap is 2.15 eV with the supercell's settings. These values leave out spin–orbit coupling, which narrows the ground state's gap by 0.27 eV. The chemical potentials are bounded by the crystal's competing phases, calculated in our DFT code with r²SCAN+rVV10 at 0 K. Any lower form of its own formula is ignored. These energies put the crystal 37 meV per atom above its competing phases of other formulas, so it is taken as level with them, which narrows the chemical potentials' range or fixes them.", "p-type limit: −0.10 eV, counted from the valence-band top into the gap, and so inside the band. Only with the Fermi level there would interstitial Mg (2+) cost nothing. In a gap this wide, the error in that edge leaves it open whether p-type doping is hindered. This is with chemical potentials, counted from the elements at 0 K, of −1.97 eV for Mg, −0.09 eV for Te and −0.98 eV for Se, in equilibrium with solid MgSe from the Materials Project, solid MgTe from the Materials Project and solid MgTe₂ from the Materials Project.", "In that growth, with the Fermi level at the valence-band top, the formation energies, in the order in which the donors would pin it, are 0.19 eV for interstitial Mg (2+), 1.07 eV for Te on Mg (2+), 1.48 eV for the Te vacancy (2+), 1.55 eV for the Se vacancy (2+), 3.95 eV for Mg on Se (4+), 4.21 eV for Mg on Te (4+), 2.14 eV for Se on Mg (2+), 3.38 eV for Mg on Te (3+, spin 1/2), 3.52 eV for Mg on Se (3+, spin 1/2), 1.34 eV for Te on Mg (+, spin 1/2), 3.38 eV for Mg on Te (2+), 3.58 eV for Mg on Se (2+), 2.12 eV for Se on Mg (+, spin 1/2), 2.27 eV for the Te vacancy (+, spin 1/2), 2.71 eV for the Se vacancy (+, spin 1/2), 5.06 eV for Mg on Te (+, spin 1/2) and 5.11 eV for Mg on Se (+, spin 1/2). Where a defect costs more at a greater charge, by these energies it never takes that charge with the Fermi level in the gap. For a lower form of Mg on Te (4+) there is only a rough estimate from PBEsol, by which it would pin the Fermi level later. Interstitial Mg (2+) has 1 Se at 2.56 Å and 3 Te at 2.71 Å.", "n-type limit: −0.61 eV, counted from the conduction-band bottom into the gap, and so inside the band. Only with the Fermi level there would the Mg vacancy (2−) cost nothing. This is with chemical potentials, counted from the elements at 0 K, of 0.00 eV for Mg, −2.06 eV for Te and −2.95 eV for Se, in equilibrium with elemental Mg, solid MgSe from the Materials Project and solid MgTe from the Materials Project.", "In that growth, with the Fermi level at the conduction-band bottom, the formation energies, in the order in which the acceptors would pin it, are 1.23 eV for the Mg vacancy (2−), 1.91 eV for the Te vacancy (2−), 2.35 eV for the Se vacancy (2−), 1.21 eV for the Te vacancy (−, spin 1/2), 5.87 eV for Se on Mg (4−), 6.09 eV for Mg on Se (4−), 3.28 eV for interstitial Se (2−), 4.95 eV for Mg on Se (3−, spin 1/2), 3.37 eV for Mg on Te (2−), 1.69 eV for the Se vacancy (−, spin 1/2), 5.96 eV for Se on Mg (3−, spin 1/2), 4.03 eV for Mg on Se (2−), 2.08 eV for the Mg vacancy (−, spin 1/2), 4.70 eV for interstitial Te (2−), 4.90 eV for Se on Mg (2−), 2.63 eV for Mg on Te (−, spin 1/2), 3.39 eV for Mg on Se (−, spin 1/2), 3.97 eV for interstitial Se (−, spin 1/2), 4.40 eV for interstitial Te (−, spin 1/2) and 5.84 eV for Se on Mg (−, spin 1/2). Where a defect costs more at a greater charge, by these energies it never takes that charge with the Fermi level in the gap. For a lower form of Se on Mg (4−) there is only a rough estimate from PBEsol, by which it would pin the Fermi level later. Around the Mg vacancy (2−), its nearest Se (at first 2.57 Å away) moves about 0.05 Å inwards, and its 3 nearest Te (at first 2.72 Å away) move about 0.25 Å inwards.", "HSE06 often falls short in a gap this wide. DD-RSH-CAM, a hybrid whose exact exchange follows the crystal's screening in r²SCAN, puts the band edges 3.2 eV apart, by our DFT code and without spin–orbit coupling. With its edges in place of HSE06's, the same defects would give a p-type limit of 0.31 eV and an n-type limit of −0.25 eV. In our tests on four oxides and nitrides, published n-type limits lay within about 0.2 eV of DD-RSH-CAM's, and three p-type ones between the two hybrids'.", "Se on Mg (4+), Se on Mg (3+), Te on Mg (4+) and Te on Mg (3+) are left out, since each doesn't hold that charge here, and takes electrons from the valence band or from distant atoms. Mg on Te (4−) and Mg on Te (3−) are left out, since each doesn't hold that charge here, and gives electrons to the conduction band or to distant atoms. Whether a defect holds a charge was tested only in PBEsol or r²SCAN, so a state that is left out might be held with the Fermi level between r²SCAN's band edge and HSE06's. The p-type limit lies beyond r²SCAN's own band edge, so such a state could pin the Fermi level sooner."]}, "run_times": {"this_property": ["Our DFT code, r²SCAN single point, 2 runs (8 atoms): 5 s (49 k-points) and 6 s (196 k-points) on 4 vCPUs (AMD EPYC 9R45).", "Our DFT code, r²SCAN single point with band energies, 3 runs (8 atoms): from 6 s (49 k-points, bands at 8 k-points) to 15 s (49 k-points, bands at 41 k-points) on 4 vCPUs, summing to 30 s.", "Our DFT code, HSE06 single point with band energies (8 atoms, 49 k-points, bands at 1 k-point): 48 s on 16 vCPUs (Intel Xeon).", "Our DFT code, r²SCAN DFPT Γ-point phonons, permittivity and Born charges with their ground state (8 atoms, 100 k-points, further k-points of its own for the field's response): 5 s on one H100 GPU.", "pydefect, finite-size charge corrections, 139 runs: 2 to 4 s each on 4 vCPUs, summing to 6.4 min.", "Our DFT code, r²SCAN DFPT permittivity and Born charges with their ground state (8 atoms, 100 k-points, further k-points of its own for the field's response): 15 s on 16 vCPUs (AMD EPYC).", "Our DFT code, RPA@r²SCAN dielectric matrix at one q-point with its ground state (8 atoms, 4 k-points, 926 empty bands, 150 eV screening cutoff): 12 s on 16 vCPUs (AMD EPYC).", "Our DFT code, DD-RSH-CAM single point (8 atoms, 49 k-points): 24 s on 16 vCPUs (Intel Xeon 6975P-C).", "Our DFT code, DD-RSH-CAM's screened stand-in single point with band energies (8 atoms, 49 k-points, bands at 1 k-point): 61 s on 16 vCPUs (Intel Xeon).", "Its runs, timed or not, include those on the perfect crystal, and any on an element, but not those behind its hull of competing phases."]}}